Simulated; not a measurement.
{"formula": "Fe5Al4Si", "space_group": "P4/mmm", "property": "orbital make-up of the electronic states", "method": {"name": "r²SCAN, with Löwdin's projections of the states", "program": "our DFT code", "known_error": "In our tests on 61 crystals, our DFT code and VASP agreed within 0.05 eV on a centre and 1 point on a share nine times in ten, but another choice of orbitals often changes a share by 10 to 60% of itself, and typically moves a centre by 0.1 eV, or by 0.3 for an early metal's d and 0.7 for a metal's p."}, "notes": ["Our DFT code projects the states on free atoms' orbitals, made orthogonal by Löwdin's method, and our own script averages over energy, so counts and shares are approximate.", "A shell's centre is the mean energy of the middle 80% of its filled states, over all its element's atoms, and its marks are the means around their 10% and 90% points. Its count includes its share of the bonds, so a formally empty shell has one too.", "Energies are from the Fermi level, and states are counted down to −12 eV, or −17 for Al 3p and Si 3p. A shell may have gaps between its marks, so its centre is a mean and needn't be a level. Weight in a distant band can pull a mark far out, and the centre too.", "Densities of states are of both spins, and are converged to about 5%, except beside narrow peaks and in dips. Those at the Fermi level are averaged over about 0.1 eV, so beside a steep edge they take in its tail.", "The rest of the states lies in shells that aren't named, such as most elements' outer s, or in no orbital, as between the atoms. Most metals' empty p shells aren't projected on, so their neighbours' counts and shares take in part of that weight.", "The remaining notes are on the crystal's structure and ground state.", "r²SCAN puts the magnetic metals Cr, Fe and Co too low in energy beside many of their compounds, so one that has been made can seem unstable, most of all where that element is among its competing phases.", "r²SCAN can give a metal moments that are too large, or that the real one lacks, and can choose the wrong order."], "structure": {"cell": {"a": 2.726, "c": 16.249}, "sites": [["Fe", "1a", 0, 0, 0], ["Fe", "2g", 0, 0, 0.219], ["Fe", "2g", 0, 0, 0.4179], ["Al", "2h", 0.5, 0.5, 0.1094], ["Al", "2h", 0.5, 0.5, 0.327], ["Si", "1d", 0.5, 0.5, 0.5]], "relaxed_in": "r²SCAN", "starting_structure": "a calculated one from the Alexandria database"}, "values": {"filled_shells": {"Fe 3d": {"electrons_per_atom": 7.0, "centre_eV": -2.37, "lower_mark_eV": -4.6, "upper_mark_eV": -0.5}, "Al 3p": {"electrons_per_atom": 2.4, "centre_eV": -4.23, "lower_mark_eV": -8.2, "upper_mark_eV": -1.3}, "Si 3p": {"electrons_per_atom": 2.8, "centre_eV": -5.13, "lower_mark_eV": -9.2, "upper_mark_eV": -1.7}}, "states_at_the_fermi_level_per_eV_per_atom": 0.39, "mean_states_per_eV_per_atom_in_ranges_from_the_fermi_level": {"−1.5 to 0 eV": 0.89, "−0.3 to 0 eV": 0.63, "0 to 0.3 eV": 0.36, "0 to 1.5 eV": 0.6}, "shares_at_the_fermi_level_percent": {"Fe 3d": 78, "Al 3p": 12, "Si 3p": 2, "the rest": 8}, "states_at_the_fermi_level_per_eV_per_atom_of_its_element": {"Fe 3d": 0.6, "Al 3p": 0.12, "Si 3p": 0.065}}, "ground_state": {"method": "r²SCAN", "program": "our DFT code", "energy_above_hull_meV_per_atom": 28, "magnetic_order": "ferrimagnetic", "kind_of_order_is_decided_in_this_method": null}, "notes_on_the_results": {"notes": ["Within 1.5 eV of the Fermi level the density of states, per eV and atom and averaged over about 0.1 eV, is highest (1.11) at −1.45 eV. Within 1.5 eV of the Fermi level it is lowest (0.36) at +0.20 eV.", "The remaining notes are on the crystal's structure and ground state.", "The search for the ground state also went on from the structure and moments of another calculation of this crystal, which had ended lower than its usual starts, and whose times aren't counted here. That calculation began from its own structure, in space group P4/mmm, which may have been a measured one.", "Another kind of magnetic order may lie about as low."]}, "run_times": {"this_property": ["Our DFT code, r²SCAN single point with density of states (10 atoms, 507 k-points, 2,304-point k-mesh for the density of states, spin-polarised): 2.2 min on 4 vCPUs (Intel Xeon)."]}}